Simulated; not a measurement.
{"formula": "LiGeBO4", "space_group": "I-4", "property": "lattice thermal conductivity", "of": {"temperature_K": 300}, "method": {"name": "the phonons' Boltzmann equation with three-phonon, four-phonon and isotope scattering, and wave-like tunnelling between branches, on forces from r²SCAN", "program": "The DFT code, phono3py 4.13 and FourPhonon 1.3, with our own scripts for the force constants", "known_error": "In our test of r²SCAN near 300 K on 44 crystals that are bonded in three dimensions, it lay typically 13% above single crystals' measured values and 50% above polycrystals', and one in ten was off by a factor of 2."}, "notes": ["The conductivity is a mean over directions, for the perfect lattice as it is at 0 K, whether or not that survives to this temperature.", "The force constants were fitted to the forces in 206 randomly displaced supercells, with Born charges found by perturbation theory with r²SCAN.", "The strongest bonds set the cubic forces' share, which says little of a loosely held atom.", "The carriers' medians are weighted by the heat that each mode carries, and that of the free path needn't be the product of the other two. These medians follow whichever modes still carry the heat, so more scattering can raise them.", "Branches are counted from the lowest at each wavevector.", "The phonons' mesh has 1,694 wavevectors, and a listed mode's share of the heat is that of all its equivalent wavevectors together. The modes nearest Γ also stand for the longer waves that the mesh misses, so their shares, and those of the lowest frequencies, depend on the mesh.", "Tunnelling between branches is in the conductivity, and is left out of the shares of the heat and of the medians.", "The grains' walls are taken to scatter every phonon. The values by axis within one grain include tunnelling.", "The crystal is taken as perfectly ordered, and any mixing of its elements on one kind of site, as in a solid solution, would usually lower the conductivity, and greatly if their masses differ widely.", "Wavevectors q are in the reciprocal axes of the conventional cell.", "The remaining notes are on the crystal's structure and ground state.", "The gap in r²SCAN is typically 20 to 30% too narrow, by our tests."], "values": {"conductivity_W_per_m_K": 22, "conductivity_by_axis_W_per_m_K": {"a": 22, "b": 22, "c": 22}, "isotopically_pure_conductivity_W_per_m_K": 23, "conductivity_in_100_nm_grains_W_per_m_K": 12, "conductivity_by_axis_within_one_100_nm_grain_W_per_m_K": {"a": 12, "b": 12, "c": 11}, "frequency_below_which_heat_is_carried_in_100_nm_grains_cm-1": {"50%": 115, "90%": 246}, "percent_of_heat_by_the_lowest_three_branches_in_100_nm_grains": 88, "lattice_thermal_diffusivity_mm2_per_s": 8.6, "isochoric_heat_capacity_MJ_per_m3_K": 2.53, "heat_carriers": {"median_free_path_nm": 72, "median_speed_km_per_s": 3.8, "median_lifetime_ps": 17, "percent_of_heat_capacity_that_carries_half_the_heat": 1.3}, "frequency_below_which_heat_is_carried_cm-1": {"50%": 86, "90%": 168}, "percent_of_heat_by_frequency_cm-1": {"0 to 50": 24, "50 to 100": 34, "100 to 150": 28, "150 to 200": 7, "200 to 250": 1, "250 to 300": 1, "over 300": 4}, "percent_of_heat_by_branch": {"1": 36, "2": 35, "3": 23, "4": 1, "5": 1, "6": 1, "7 to 21": 4}, "modes_that_carry_the_most_heat": [{"branch": 2, "at": "q = (1/11, 0, 0)", "equivalent_wavevectors": 4, "frequency_cm-1": 31, "speed_km_per_s": 4.5, "lifetime_ps": 130, "percent_of_heat": 3.0}, {"branch": 1, "at": "q = (1/11, 0, 1/7)", "equivalent_wavevectors": 8, "frequency_cm-1": 33, "speed_km_per_s": 3.3, "lifetime_ps": 130, "percent_of_heat": 2.9}, {"branch": 3, "at": "q = (1/11, 0, 1/7)", "equivalent_wavevectors": 8, "frequency_cm-1": 70, "speed_km_per_s": 7.1, "lifetime_ps": 29, "percent_of_heat": 2.9}, {"branch": 2, "at": "q = (1/11, 1/11, 1/7)", "equivalent_wavevectors": 8, "frequency_cm-1": 51, "speed_km_per_s": 4.4, "lifetime_ps": 76, "percent_of_heat": 2.6}, {"branch": 3, "at": "q = (0, 0, 1/7)", "equivalent_wavevectors": 2, "frequency_cm-1": 45, "speed_km_per_s": 6.5, "lifetime_ps": 100, "percent_of_heat": 2.6}, {"branch": 3, "at": "q = (1/11, 0, 0)", "equivalent_wavevectors": 4, "frequency_cm-1": 47, "speed_km_per_s": 6.8, "lifetime_ps": 45, "percent_of_heat": 2.5}, {"branch": 1, "at": "q = (1/11, 0, 0)", "equivalent_wavevectors": 4, "frequency_cm-1": 24, "speed_km_per_s": 3.7, "lifetime_ps": 140, "percent_of_heat": 2.4}, {"branch": 2, "at": "q = (1/11, 0, 1/7)", "equivalent_wavevectors": 8, "frequency_cm-1": 45, "speed_km_per_s": 4.5, "lifetime_ps": 50, "percent_of_heat": 2.1}], "heat_capacity_weighted_anharmonic_linewidth_percent_of_frequency": 0.82, "cubic_forces_at_classical_thermal_displacements_percent_of_harmonic": 13, "four_phonon_percent_of_heat_carrying_phonons_scattering": 4, "tunnelling_percent_of_conductivity": 1}, "structure": {"cell": {"a": 4.496, "c": 6.909}, "sites": [["Li", "2a", 0, 0, 0], ["Ge", "2b", 0, 0, 0.5], ["B", "2c", 0, 0.5, 0.25], ["O", "8g", 0.1706, 0.287, 0.3679]], "relaxed_in": "r²SCAN", "starting_structure": "a measured one from the Crystallography Open Database"}, "ground_state": {"method": "r²SCAN", "program": "dft", "energy_above_hull_meV_per_atom": 0, "magnetic_order": "none"}, "notes_on_the_results": {"notes": ["The conductivity would be 4% higher without four-phonon scattering, and unchanged in the relaxation-time approximation.", "Our own correction for the longest sound waves, which phono3py's mesh samples poorly, gives 12% of the conductivity.", "By the fitted force constants, the lowest optical mode at Γ is 243 cm⁻¹, with 90% of its kinetic energy on O; and the lowest mode of the waves that double the cell, at q = (1/2, 0, 1/2), is 95 cm⁻¹, with 51% of its kinetic energy on Ge and 39% on O. A mode can be low because its atoms are heavy, so these shares needn't show which atom is held most loosely.", "A separate calculation of its harmonic spectrum, by frozen waves, found no imaginary mode at its own wavevectors."]}, "run_times": {"this_property": ["Drawing of randomly displaced supercells: 1 s on 4 vCPUs (Intel Xeon).", "r²SCAN single point, 210 runs: from 6 s (21 atoms, 12 k-points) to 17 s (35 atoms, 9 k-points) on 4 vCPUs (AMD EPYC), summing to 31 min.", "r²SCAN DFPT permittivity and Born charges with their ground state (7 atoms, 5×5×5 k-mesh, further k-points of its own for the field's response): 9 s on 4 vCPUs (AMD EPYC).", "phono3py and FourPhonon, phonon Boltzmann transport with three-phonon scattering and randomly sampled four-phonon processes, after a fit of force constants to given forces (7 atoms, 1,694 three-phonon q-points): 6.2 min on 16 vCPUs (AMD EPYC).", "Together these used 3.7 vCPU-hours."]}}